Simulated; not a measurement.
{"formula": "K3OI", "space_group": "Pm-3m", "property": "point defect", "of": {"defect": "C on O's site"}, "method": {"name": "r²SCAN+rVV10 supercell at one k-point, searched from several starting structures in PBEsol, corrected for its size, and set against HSE06's band edges", "program": "VASP 6.6.1, with our DFT code for the band edges and the permittivity, and pydefect 0.10.1 for the correction", "known_error": "Twenty-four acceptors' levels were 0.26 eV from measured ones on average, and mostly too deep; formation energies were 0.5 eV off for Schottky and Frenkel pairs, nearly all in halides, and a like calculation of neutral oxygen vacancies was 0.8 eV off."}, "notes": ["Charges from +2 to −2 were calculated, in a supercell of 50 atoms whose images lie 11.7 Å apart. There, at one mean-value k-point, away from Γ, VASP relaxed 17 defect structures with PBEsol, and then, with r²SCAN+rVV10, the best at each charge that the defect held. A relaxation stops, often at its first step in the second functional, once it is predicted to gain under 4 meV more in the first or 8 meV in the second, and that gain is counted. One that runs out of steps may have up to 50 meV left. The size correction (after Kumagai and Oba) uses a static permittivity of 7.8.", "Each charge's spin was chosen at a k-point that splits degenerate levels, and in PBEsol unless another came close there, so a higher one may be the true one. Only the nearest neighbours are listed, so longer bonds may be left out.", "The remaining notes are on the crystal's structure and ground state.", "The gap in r²SCAN+rVV10 is typically 20 to 30% too narrow, by our tests."], "caution": "Some of these results are doubtful; see the notes after them.", "values": {"stable_charges": null, "transition_levels": null, "formation_energy_with_fermi_level_at_valence_band_top_eV": null, "formation_energy_with_fermi_level_in_mid_gap_eV": null}, "structure": {"cell": {"a": 5.25}, "sites": [["K", "3c", 0, 0.5, 0.5], ["O", "1b", 0.5, 0.5, 0.5], ["I", "1a", 0, 0, 0]], "relaxed_in": "r²SCAN+rVV10", "starting_structure": "a measured one from the Crystallography Open Database"}, "ground_state": {"method": "r²SCAN+rVV10", "program": "our DFT code", "energy_above_hull_meV_per_atom": 0, "magnetic_order": "none"}, "notes_on_the_results": {"notes": ["The band edges are HSE06's, by our DFT code, 2.4 eV apart. Aligned by the mean electrostatic potential, HSE06's valence-band top lies 0.67 eV below r²SCAN+rVV10's, and its conduction-band bottom 0.18 eV above r²SCAN+rVV10's, whose gap is 1.51 eV with the supercell's settings. These values leave out spin–orbit coupling, which hardly changes the ground state's gap. Unless it is said below, a deep level stays put while those edges move, so its depth changes by that edge's shift.", "The defect's levels aren't settled, since at a charge of +2 the whole cell rearranged.", "The study goes on without counting those runs of the defect, so none of the numbers below is settled. As the Fermi level rises through the gap, the defect's charge goes from +1 to 0. (+1/0) lies 1.09 eV above the valence-band top and 1.29 eV below the conduction-band bottom.", "At a charge of 0, with two unpaired electrons and 67% of the atoms' spin on one C, it has 6 K at 2.73 to 2.82 Å, where O had 6 K at 2.62 Å. At a charge of +1, with one unpaired electron and 62% of the atoms' spin on one C, it has 6 K at 2.81 Å, where O had 6 K at 2.62 Å.", "Formation energy, not settled: 5.02 eV with the Fermi level in mid-gap (3.93 eV at the valence-band top and 5.02 eV at the conduction-band bottom), under the conditions of growth that favour the defect most, with chemical potentials, counted from the elements at 0 K, of −0.58 eV for C and −3.72 eV for O, in equilibrium with elemental K, solid K₁₀O₃I₄ from Alexandria and solid K₂CO₃ from the Materials Project.", "At a charge of +1 the defect can capture an electron from the conduction-band bottom, which frees 1.29 eV. Its luminescence isn't settled, since its levels aren't, so these numbers are only for information. The atoms then move, by 2.4 amu^½ Å in mass-weighted distance, and give 0.49 eV to phonons, so the emission peaks at 0.80 eV. Of that relaxation, 0.35 eV is the correction for the cell's size, mostly for the ions' polarisation beyond it. The motion and its forces are only those within the cell. By the forces that set off that motion, the phonons' mean energy is 29 meV, and so the Huang–Rhys factor is 17. That makes the band 0.28 eV wide at half its height in the cold, and 0.39 eV at 300 K. The two states' parabolas cross 0.32 eV up, which is the classical barrier to capture without light. Any error in HSE06's gap passes into these energies.", "At a charge of +2 and 0 at least one starting structure didn't settle, or rearranged the whole cell, and is left out.", "These further numbers aren't settled. Another state at a charge of +2 isn't counted, since the whole cell rearranged. If it is counted, then by r²SCAN+rVV10's own states, at +2, +1, 0, −1 and −2, (+2/+1) lies 0.76 eV above the valence-band top.", "The remaining notes are on the crystal's structure and ground state.", "Learned potentials relaxed some other structures of this formula and put them higher, and DFT didn't calculate them, so one may still be lower."]}, "run_times": {"this_property": ["Our DFT code, r²SCAN single point, 2 runs (5 atoms): 5 s (54 k-points) and 5 s (256 k-points) on 4 vCPUs (AMD EPYC).", "Our DFT code, r²SCAN single point with band energies, 2 runs (5 atoms, 54 k-points): 5 s (bands at 2 k-points) and 7 s (bands at 36 k-points) on 4 vCPUs (AMD EPYC).", "Our DFT code, HSE06 single point (5 atoms, 54 k-points): 9 s on 16 vCPUs (AMD EPYC).", "Our DFT code, r²SCAN single point with band energies (5 atoms, 128 k-points, bands at 4 k-points): 6 s on 4 vCPUs (AMD EPYC).", "Our DFT code, r²SCAN DFPT Γ-point phonons, permittivity and Born charges with their ground state (5 atoms, 5×5×5 k-mesh, further k-points of its own for the field's response): 32 s on 4 vCPUs (AMD EPYC).", "pydefect, finite-size charge corrections, 19 runs: 1 to 3 s each on 4 vCPUs (AMD EPYC), summing to 35 s.", "Its runs, timed or not, include those on the perfect crystal, and any on an element, but not those behind its hull of competing phases."]}}